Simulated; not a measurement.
{"material": "amorphous Zr₅₀Bi₂₅W₂₅ oxide", "nominal_atomic_percent": {"Bi": 8.0, "O": 68.0, "W": 8.0, "Zr": 16.0}, "how_its_cells_were_made": "The learned potential PET-MAD-S 1.6 cooled 6 melts of about 100 atoms (starting temperature 4100 to 4500 K) at 91 to 99 K/ps, with its pressure corrected to DFT's, to 45% of their starting temperature, and then to 300 K in a few ps. VASP, in r²SCAN+rVV10 without spin, then relaxed each glass's atoms and volume at 0 K. Springs kept the hot anions from pairing. So fast a quench leaves more disorder than a real glass has, and the composition may really crystallise or unmix.", "cell": "Number 1 of 6. One cell's values scatter about the glass's.", "atoms_in_the_cell": {"Bi": 8, "O": 68, "W": 8, "Zr": 16}, "structure": {"method": "A learned potential's quench, last relaxed in r²SCAN+rVV10 by our DFT code.", "cubic_cell_side_angstrom": 11.518, "positions_angstrom": {"Bi": [[9.29, 2.25, 7.86], [1.02, 1.9, 3.5], [8.93, 7.04, 0.93], [6.37, 6.89, 9.13], [8.61, 9.64, 8.0], [2.24, 9.83, 5.36], [0.82, 8.54, 1.82], [10.52, 7.55, 5.15]], "O": [[1.1, 8.07, 5.92], [2.05, 1.91, 10.08], [3.84, 3.48, 8.38], [5.96, 7.17, 4.73], [4.57, 0.55, 2.35], [4.29, 6.48, 9.91], [9.58, 5.06, 1.52], [4.81, 1.55, 6.99], [2.55, 9.2, 3.36], [2.12, 4.6, 6.87], [4.01, 8.72, 5.54], [1.67, 6.75, 2.61], [2.16, 7.84, 11.52], [5.72, 9.3, 3.36], [10.52, 2.72, 11.24], [9.84, 3.41, 6.02], [7.11, 11.05, 1.33], [2.77, 11.0, 10.53], [2.1, 4.54, 10.03], [2.66, 3.35, 2.86], [4.33, 6.99, 1.63], [9.7, 0.85, 1.49], [9.08, 5.37, 4.32], [10.55, 0.96, 4.42], [7.02, 0.09, 7.64], [11.01, 7.54, 9.57], [4.19, 9.81, 0.84], [10.54, 9.2, 7.33], [6.24, 8.53, 7.74], [1.67, 9.93, 8.33], [1.09, 2.79, 5.43], [11.04, 6.14, 7.36], [8.93, 4.55, 8.35], [8.65, 11.5, 10.43], [11.17, 3.41, 2.71], [3.08, 1.3, 4.77], [11.06, 5.05, 9.93], [9.59, 9.53, 0.77], [10.82, 9.8, 4.56], [5.8, 3.54, 10.47], [6.09, 1.47, 4.32], [3.76, 5.96, 3.93], [8.73, 6.39, 10.44], [10.64, 7.48, 3.02], [6.81, 4.48, 5.32], [8.45, 2.86, 3.39], [2.0, 0.27, 1.48], [5.38, 3.78, 2.42], [0.14, 5.52, 4.62], [4.26, 3.56, 5.26], [0.02, 0.4, 9.45], [9.56, 0.16, 6.75], [8.68, 7.3, 7.99], [4.75, 6.07, 7.2], [5.81, 10.86, 5.39], [6.72, 5.67, 0.65], [8.2, 9.45, 5.89], [7.56, 3.0, 0.88], [11.37, 3.01, 8.06], [11.12, 6.97, 0.68], [7.65, 2.26, 6.23], [4.04, 4.39, 0.43], [1.87, 6.88, 8.85], [8.23, 11.19, 3.91], [1.28, 4.96, 0.96], [6.12, 8.27, 10.69], [2.22, 0.96, 7.63], [4.31, 1.42, 11.42]], "W": [[6.1, 4.05, 0.69], [9.66, 11.1, 5.01], [1.7, 0.09, 9.12], [6.29, 0.95, 6.29], [8.42, 3.84, 4.85], [3.56, 11.52, 0.75], [9.72, 6.08, 8.88], [8.77, 11.1, 0.6]], "Zr": [[0.98, 6.34, 10.72], [3.22, 5.49, 8.37], [4.29, 7.93, 11.4], [0.4, 3.16, 9.96], [0.2, 4.45, 6.28], [11.41, 5.52, 2.49], [4.36, 2.34, 3.6], [0.58, 8.22, 7.97], [5.07, 5.45, 5.38], [2.93, 2.59, 6.48], [4.2, 7.95, 3.48], [3.05, 5.2, 2.04], [3.73, 3.12, 10.35], [6.27, 11.17, 3.21], [6.16, 8.86, 5.81], [9.57, 2.98, 1.43]]}}, "density": {"method": "The volume that VASP's r²SCAN+rVV10 gave after the learned potential's quench.", "known_error": "It was 4% from the measured density (root mean square) in 45 oxide glasses and dense films.", "g_per_cm3": 6.18}, "thermal_conductivity": {"method": "Calculated by the harmonic theory of Allen and Feldman, in r²SCAN+rVV10 without spin, by our plane-wave PAW DFT code. That relaxed the cell's atoms again at its volume, to 0.003 eV/Å, and found its force constants by perturbation theory, at 500 eV and Γ. They were interpolated to 4×4×4 wavevectors, with the long-ranged forces of the Born charges. A mode's diffusivity sums its couplings to the others by the heat flux, and we gave that sum's delta function a Gaussian's standard deviation of 1 meV, which is four spacings of the lower half of the modes. The modes have Bose–Einstein statistics, and the structure is frozen at every temperature. Anharmonicity, the long free paths of sound waves, any electrons' heat and a film's interfaces are left out.", "known_error": "It usually reads low, and it failed its check on films. For about 55 bulk oxide glasses at room temperature, it gave a median 0.8 of the measured value, and 0.65 to 1.1 for eight in ten. About a quarter of those were measured as diffusivities, which we multiplied by our own heat capacities. For 19 oxide and nitride films the median was 0.8 too, but that range was 0.5 to 1.6, and it predicted the changes between one laboratory's films no better than assuming none. In–Zn and In–Ga–Zn oxides read 0.45 to 0.75, and no oxide of Hf or Zr could be checked. Other temperatures are nearly unchecked, and the cold values can be much lower still, as Si₃N₄'s was at 100 K.", "at_300_k_w_per_m_k": 0.634, "along_x_y_and_z_at_300_k_w_per_m_k": [0.633, 0.628, 0.64], "by_temperature_w_per_m_k": {"100 K": 0.325, "150 K": 0.442, "200 K": 0.527, "250 K": 0.589, "300 K": 0.634, "400 K": 0.692, "500 K": 0.725, "600 K": 0.745}}, "dielectric_response": {"method": "Perturbation theory in r²SCAN+rVV10 by our DFT code, on a shifted 2×2×2 mesh, with the ions' part from the harmonic modes at Γ. One soft mode can dominate that part in a cell.", "known_error": "These weren't themselves checked against measurements. In 356 oxide cells both constants were a median 2% above those of a method in VASP, whose static constant erred by about 25% against measured oxides. That one was 1.6 to 1.8 times too high for five of nine films with much La or Zr, and only 0.4 to 0.6 of the four highest measured constants, those of Nb₂O₅, SrTa₂O₆, LaLuO₃ and a bismuth borate.", "electronic_dielectric_constant": 4.25, "static_dielectric_constant": 23.0, "mean_born_charges_e": {"Bi": 4.26, "O": -2.39, "W": 5.55, "Zr": 5.27}}, "run_times": ["r²SCAN+rVV10 relaxation, perturbation theory with a field and Allen–Feldman sums in our DFT code (100 atoms): 627 s on 16 vCPUs (AMD EPYC)."]}